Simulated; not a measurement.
{"formula": "KIn3Br4", "space_group": "P2/c", "property": "orbital make-up of the electronic states", "method": {"name": "r²SCAN+rVV10, with Löwdin's projections of the states", "program": "our DFT code", "known_error": "In our tests on 61 crystals, our DFT code and VASP agreed within 0.05 eV on a centre and 1 point on a share nine times in ten, but another choice of orbitals often changes a share by 10 to 60% of itself, and typically moves a centre by 0.1 eV, or by 0.3 for an early metal's d and 0.7 for a metal's p."}, "notes": ["Our DFT code projects the states on free atoms' orbitals, made orthogonal by Löwdin's method, and our own script averages over energy, so counts and shares are approximate.", "A shell's centre is the mean energy of the middle 80% of its filled states, over all its element's atoms, and its marks are the means around their 10% and 90% points. Its count includes its share of the bonds, so a formally empty shell has one too.", "Energies are from the valence-band top, and states are counted down to −17 eV. A shell may have gaps between its marks, so its centre is a mean and needn't be a level. Weight in a distant band can pull a mark far out, and the centre too.", "The shares of the highest filled and the lowest empty state are means over any states that are degenerate with them. Those within 0.3 eV can differ, since a flatter band nearby can outweigh that state.", "The rest of the states lies in shells that aren't named, such as most elements' outer s, or in no orbital, as between the atoms. Most metals' empty p shells aren't projected on, so their neighbours' counts and shares take in part of that weight.", "These states are calculated without spin–orbit coupling, which would split Br 4p and In 5p.", "The remaining notes are on the crystal's structure and ground state.", "The gap of a halide in r²SCAN+rVV10 is typically 25 to 35% too narrow, by our tests."], "caution": "The crystal's structure or ground state is in some doubt; see the notes after the results.", "structure": {"cell": {"a": 8.297, "b": 8.273, "c": 7.944, "beta": 102.81}, "sites": [["K", "2e", 0, 0.1173, 0.25], ["In", "2e", 0, 0.6679, 0.25], ["In", "2f", 0.5, 0.3848, 0.25], ["In", "2f", 0.5, 0.8239, 0.25], ["Br", "4g", 0.2919, 0.0784, 0.045], ["Br", "4g", 0.2044, 0.4175, 0.4532]], "relaxed_in": "r²SCAN+rVV10", "starting_structure": "a calculated one from the Alexandria database"}, "values": {"filled_shells": {"K 3p": {"electrons_per_atom": 6.0, "centre_eV": -13.54, "lower_mark_eV": -13.7, "upper_mark_eV": -13.5}, "In 5s": {"electrons_per_atom": 1.8, "centre_eV": -2.96, "lower_mark_eV": -5.3, "upper_mark_eV": -0.5}, "In 5p": {"electrons_per_atom": 1.0, "centre_eV": null, "lower_mark_eV": null, "upper_mark_eV": -1.1}, "Br 4p": {"electrons_per_atom": 5.4, "centre_eV": -2.85, "lower_mark_eV": -4.5, "upper_mark_eV": -1.4}}, "shares_within_0.3_eV_of_the_valence_band_top_percent": {"Br 4p": 43, "In 5s": 43, "In 5p": 12, "the rest": 2}, "shares_within_0.3_eV_of_the_conduction_band_bottom_percent": {"In 5p": 81, "Br 4p": 6, "In 5s": 1, "the rest": 12}, "shares_of_the_highest_filled_state_percent": {"Br 4p": 46, "In 5s": 40, "In 5p": 13, "the rest": 1}, "shares_of_the_lowest_empty_state_percent": {"In 5p": 84, "Br 4p": 3, "the rest": 12}}, "ground_state": {"method": "r²SCAN+rVV10", "program": "our DFT code", "energy_above_hull_meV_per_atom": 40, "magnetic_order": "none"}, "notes_on_the_results": {"notes": ["Part of In 5p lies far down, among the s bands, which pull its lower mark down to −15.1 eV, and can pull its centre too, which comes out at −4.47 eV, so neither is given as a value.", "The highest energy at which K 3p holds most of the states is −13.42 eV, and the next band begins 7.75 eV above that.", "The remaining notes are on the crystal's structure and ground state.", "The crystal's relaxation moved far from the starting structure."]}, "run_times": {"this_property": ["Our DFT code, r²SCAN+rVV10 single point with density of states (16 atoms, 36 k-points, 7×7×7 k-mesh for the density of states): 71 s on 16 vCPUs (Intel Xeon)."]}}